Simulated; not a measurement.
{"formula": "K2NbBr2Cl4", "space_group": "C2/m", "property": "magnetic ordering temperature, exchange couplings and magnons", "method": {"name": "r²SCAN+rVV10 fit to collinear orders' energies, with a classical Monte Carlo", "program": "The DFT code and UppASD 6.0.2", "known_error": "On insulators in our tests, it came within a quarter of the measured ordering temperature for 8 of 17, and was mostly too high."}, "notes": ["These values belong to the calculated collinear order, which may well not be the real one, and another order would have others.", "The couplings are from the energies of collinear orders, with the relaxed crystal held. 14 runs were made, in cells of up to 36 atoms. The k-meshes have 20 to 50 points.", "The model leaves out anisotropy, which can hold a collinear order against a small gain.", "The Curie–Weiss temperature is much rougher than an ordering temperature, and can have the wrong sign where couplings compete.", "A coupling's neighbours are the number of such pairs that an atom of its first site has, on average.", "With the same couplings, quantum spins S would have mean-field and Curie–Weiss temperatures (S + 1)/S times as large as these classical ones.", "The remaining notes are on the crystal's structure and ground state.", "Without a U, the gap in r²SCAN+rVV10 of a compound with moments on an open d shell can be several times too narrow.", "r²SCAN+rVV10 can choose the wrong magnetic order, or give one to a crystal that really has none."], "caution": "Some of these results are doubtful; see the notes after them.", "values": {"curie_temperature_K": null, "mean_field_temperature_K": null, "curie_weiss_temperature_K": 2.7, "model_keeps_the_order": false, "magnon_bandwidth_meV": null, "mean_spins_with_what_they_induce_μB": {"Nb": 1.0}, "chief_couplings": [{"pair": "Nb–Nb", "distance_Å": 6.9, "neighbours": 2, "J_meV": -0.3}, {"pair": "Nb–Nb", "distance_Å": 7.16, "neighbours": 4, "J_meV": 0.3}, {"pair": "Nb–Nb", "distance_Å": 7.16, "neighbours": 4, "J_meV": 0.02}]}, "structure": {"cell": {"a": 12.545, "b": 6.897, "c": 7.064, "beta": 124.23}, "sites": [["K", "4i", 0.2487, 0, 0.7729], ["Nb", "2a", 0, 0, 0], ["Br", "4i", 0.2477, 0, 0.3032], ["Cl", "8j", 0.0268, 0.2437, 0.7857]], "relaxed_in": "r²SCAN+rVV10", "starting_structure": "a calculated one from the Alexandria database"}, "ground_state": {"method": "r²SCAN+rVV10", "program": "dft", "energy_above_hull_meV_per_atom": 3, "magnetic_order": "ferromagnetic", "kind_of_order_is_decided_in_this_method": false}, "notes_on_the_results": {"notes": ["They are fitted to E = −Σ J e·e over pairs of unit vectors, so a positive J favours parallel spins. There are 4 couplings, out to 7.2 Å, which take in those of longer bonds. Of the couplings, 1 is too small to tell from none, and taken as none. The fit misses the energies by 0.03 meV per spin, where those energies span 1.3 meV per spin. So large a misfit could hide weak couplings that matter, so the results are rough.", "All of one atom's couplings add up to: Nb +0.69 meV.", "Cooled in UppASD, the model ends in a spiral with a period of about 22 Å, 0.12 meV per spin below this order. That gain is 26.2% of the cooled state's energy. In that state the Nb–Nb pairs at 6.90 Å that are parallel in this order have a mean cosine of −0.38, and the Nb–Nb pairs at 7.16 Å that are parallel in this order have a mean cosine of +0.55.", "In a classical Monte Carlo (UppASD) the cooled state orders at 1.5 K, against 3.6 K in mean field. Since that state isn't the collinear order that was calculated, neither of its temperatures is given as a value.", "The remaining notes are on the crystal's structure and ground state.", "The magnetic order is undecided, since the lowest states are too close to rank with confidence.", "The gap depends on the order: in r²SCAN+rVV10 and on the same k-points, another state, with opposed spins and no net moment, has a gap that is 0.29 eV wider."]}, "run_times": {"this_property": ["r²SCAN+rVV10 single point, 14 runs (spin-polarised): from 9 s (18 atoms, 50 k-points) to 63 s (36 atoms, 20 k-points) on 16 vCPUs, summing to 5.2 min.", "UppASD, classical Heisenberg Monte Carlo temperature scan with the model's ground state (1 spin and 5 couplings per cell, supercells of some thousands of spins): 39 s on 16 vCPUs (AMD EPYC).", "Together these used 94 vCPU-minutes."]}}